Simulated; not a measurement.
{"formula": "Ti2Te", "space_group": "Pnnm", "property": "relaxed structure and formation energy", "method": {"name": "r²SCAN", "program": "dft", "known_error": "On compounds other than oxides and halides in our tests, it missed measured formation enthalpies by 0.06 eV per atom and volumes by 1.6% on average. Its competing phases and elements may have used any of our builds. Put on one zero, their energies agreed within 0.13 meV per atom in nine of ten, but about one magnetic run in fifty ended in another state."}, "notes": ["The values with spin–orbit coupling rest on a further run, with no atom moved and the spins started along c. All the others leave it out.", "The hull is built from a list of measured and predicted phases of these elements, in the same method. Most of those were relaxed by a learned potential and then loosely by DFT, which in a few left the potential's cell as it was.", "In our tests the cohesive energies of 22 transition metals missed by 0.4 eV per atom on average, and a compound carries its elements' errors in proportion.", "The states at the Fermi level are averaged over about 0.1 eV.", "A label such as Ti1 counts that element's sites, in the structure's order.", "The formation energy is relative to ω-Ti (lower in r²SCAN than its usual form) and trigonal Te."], "caution": "Some of these results are doubtful; see the notes after them.", "values": {"formation_energy_eV_per_atom": -0.523, "energy_above_hull_meV_per_atom": 68, "cohesive_energy_eV_per_atom": 4.4, "band_gap_eV": 0.0, "states_at_fermi_level_per_eV_per_atom": 0.64, "unenhanced_sommerfeld_coefficient_mJ_per_K2_per_mol_of_atoms": 1.51, "density_g_per_cm3": 6.41, "volume_Å3_per_atom": 19.28, "magnetic_order": "antiferromagnetic", "kind_of_order_is_decided_in_this_method": true, "net_moment_μB_per_formula_unit": 0.0, "formation_energy_with_spin_orbit_eV_per_atom": -0.516, "band_gap_with_spin_orbit_eV": 0.0, "states_at_fermi_level_with_spin_orbit_per_eV_per_atom": 0.64, "dimensions_of_bonding": 3, "is_polar": false, "nearest_neighbours_Å": {"Ti–Te": 2.74}, "neighbours": {"Ti1": "3 Te (1 at 2.81, 1 at 2.84 and 1 at 2.88 Å) and 9 Ti at 2.90 to 3.52 Å", "Ti2": "3 Te (2 at 2.74 and 1 at 2.75 Å) and 7 Ti at 2.86 to 3.10 Å", "Ti3": "5 Te (2 at 2.74, 2 at 2.75 and 1 at 2.76 Å) and 6 Ti at 3.06 to 3.51 Å", "Ti4": "4 Te (2 at 2.82 and 2 at 2.88 Å) and 6 Ti at 2.90 to 3.43 Å", "Ti5": "4 Te (3 at 2.83 and 1 at 2.96 Å) and 6 Ti (4 at 2.86 to 2.88 and 2 at 3.28 to 3.47 Å)", "Ti6": "5 Te (2 at 2.76, 2 at 2.80 and 1 at 2.89 Å) and 7 Ti at 3.10 to 3.52 Å", "Te1": "8 Ti at 2.75 to 2.88 Å", "Te2": "7 Ti at 2.76 to 2.83 Å", "Te3": "9 Ti at 2.74 to 2.96 Å"}, "lowest_mixture_of_other_formulas": [{"formula": "Ti5Te4", "space_group": "I4/m", "share_of_atoms": 0.75, "formation_energy_eV_per_atom": -0.788, "structure_is_from": "the Materials Project"}, {"formula": "Ti", "share_of_atoms": 0.25}], "energy_above_that_mixture_meV_per_atom": 68}, "structure": {"cell": {"a": 12.319, "b": 15.246, "c": 3.695}, "sites": [["Ti", "4g", 0.027, 0.102, 0], ["Ti", "4g", 0.08, 0.5709, 0], ["Ti", "4g", 0.3165, 0.6994, 0], ["Ti", "4g", 0.3729, 0.4794, 0], ["Ti", "4g", 0.4027, 0.9267, 0], ["Ti", "4g", 0.3958, 0.2327, 0], ["Te", "4g", 0.0605, 0.2892, 0], ["Te", "4g", 0.1934, 0.8503, 0], ["Te", "4g", 0.2558, 0.0802, 0]], "relaxed_in": "r²SCAN", "before_relaxation": {"source": "a guess, made by putting other elements into a known structure and scaling its cell", "space_group": "Pnnm", "cell": {"a": 12.193, "b": 15.276, "c": 3.593}, "sites": [["Ti", "4g", 0.0361, 0.1033, 0], ["Ti", "4g", 0.0887, 0.5755, 0], ["Ti", "4g", 0.304, 0.7033, 0], ["Ti", "4g", 0.3439, 0.476, 0], ["Ti", "4g", 0.3733, 0.9112, 0], ["Ti", "4g", 0.4174, 0.2353, 0], ["Te", "4g", 0.0654, 0.2908, 0], ["Te", "4g", 0.1832, 0.8481, 0], ["Te", "4g", 0.2548, 0.0848, 0]]}}, "notes_on_the_results": {"notes": ["DFT reaches this structure both by itself and after a learned potential has taken the relaxation's first steps. No distortion of lower symmetry was looked for, except any that an order of spins or orbitals brings, so the crystal may be unstable against one.", "The crystal's relaxation moved far from the starting structure.", "Through its 3 to 5 Te, each Ti shares a face with 0 to 1 Ti, edges with 3 to 11 Ti, and corners with 12 to 19 Ti (Ti–Te–Ti 61 to 144°).", "Another structure of this formula, one built by analogy with a form of Hf₂Te, in space group C2/m, lies 34 meV per atom below the crystal. That structure has a formation energy of −0.557 eV per atom and 20.7 Å³ per atom, and is listed with 12 atoms in its primitive cell. On its own mesh of k-points, that structure's gap is zero in r²SCAN (a full calculation may find another magnetic order, and a gap that differs by about 1 eV).", "The relaxed crystal is itself among the listed phases, one built by analogy with a form of Ti₂Se.", "DFT often gives a metal weak moments that the real one lacks, so this one's may not be real."]}, "run_times": {"relaxation_and_ground_state": ["The learned potential PET-MAD, first guess at the structure, which DFT may not use (36 atoms): 22 s on 4 vCPUs (AMD EPYC).", "r²SCAN single point, 47 runs: from 19 s (36 atoms, 60 k-points, light settings) to 9.4 min (72 atoms, 72 k-points, spin-polarised) on 16 vCPUs, summing to 3.0 h.", "r²SCAN relaxation, 5 runs: from 34 s (36 atoms, 24 k-points, 6 steps) to 20 min (72 atoms, 45 k-points, spin-polarised, 7 steps) on 16 vCPUs (Intel Xeon), summing to 33 min.", "r²SCAN single point (72 atoms, 36 k-points, spin-polarised, light settings): 19 min on 16 vCPUs (Intel Xeon).", "r²SCAN single point with band energies (36 atoms, 144 k-points, bands at 97 k-points, spin-polarised): 7.1 min on 16 vCPUs (Intel Xeon).", "r²SCAN single point with density of states (36 atoms, 32 k-points, 256-point k-mesh for the density of states, spin-polarised): 3.6 min on 16 vCPUs (Intel Xeon).", "r²SCAN+SOC single point with density of states (36 atoms, 32 k-points, 256-point k-mesh for the density of states): 12 min on 16 vCPUs (Intel Xeon).", "Together these used 68 vCPU-hours."]}}